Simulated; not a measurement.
{"material": "amorphous SiO₂/largely crystalline HfO₂ with an oxide layer of 75% Zr and 25% Ga", "family": "dipole layers between amorphous silica and largely crystalline hafnia", "design": {"dopant": "Ga", "codopant": "Zr", "share": 75}, "added_cations_1e14_per_cm2": {"Ga": 1.81, "Zr": 5.44}, "method": "Learned potentials made this structure. NEP89 quenched the two films, and PET-MAD relaxed them, and then, with every mass set to 25 u, melted the middle of the stack at 5000 K, held it at 3200 K for 4.5 ps, cooled it to 1400 K in 9 ps and then to 100 K, and relaxed it. r²SCAN at 500 eV (PAW, Γ point, dipole correction) then relaxed it for up to 12 steps, towards 0.12 eV/Å. Atoms tagged 0 stayed where the potentials put them, and those tagged 2 moved as one body. The undoped stacks' and crystalline oxides' values were calculated beforehand in the DFT code, with the same PAW files. A threshold shift is the vacuum step of a blank, which is the same stack with a layer of HfO₂, less this stack's.", "check_against_measurements": "This method missed its check: for six elements, differences between mean shifts were 0.32 V off, where 0.25 was allowed and predicting no change gives 0.44. That supports a large change's direction, and not its size. The other quantities are unchecked. No measured shift was compared for Ga. No measured shift was compared for Zr.", "limits": "There is no silicon channel, gate metal or fixed charge, and the layer was put at the interface by hand. The potentials have no explicit long-range electrostatics. PET-MAD's energies favour large dipoles more than r²SCAN's do, so it probably exaggerates differences between layers. The slab's free faces can set its gap. The melt's height is fixed by an assumed volume for each oxide, which the added thickness mostly repeats.", "note": "This is one small glass. Its step scatters from glass to glass by 0.6 to 1.2 V, depending on the layer, so only the mean of many is a prediction. A state's shares are as the DFT code divides it among the atoms, and another division would give other shares.", "zero_of_the_shifts": "The blank only adds HfO₂ to HfO₂, which should shift nothing, yet its vacuum step lies 0.26 ± 0.05 V from that of the stack with no layer, for an unknown cause. So the zero of these shifts is unsure by about that much, and those from the blank were mostly more negative than the measured ones. This layer's mean shift is negative from the blank and positive from the stack with no layer, so the calculation doesn't show which way it moves a threshold.", "threshold_shift_of_all_cells_V": {"mean": -0.152, "standard_error": 0.068, "cells": 128, "mean_from_the_stack_with_no_layer": 0.113}, "r2SCAN": {"vacuum_step_hafnia_less_silica_eV": -1.593, "slab_gap_eV": 3.933, "highest_filled_state_shares": {"O": 0.94, "Si": 0.0, "Hf": 0.06, "Zr": 0.0, "Ga": 0.0}, "lowest_empty_state_shares": {"O": 0.37, "Si": 0.0, "Hf": 0.2, "Zr": 0.42, "Ga": 0.0}, "threshold_shift_V": 0.001, "largest_force_left_eV_per_angstrom": 0.1, "dopants": {"Ga": {"effective_coordination_number": 4.86, "oxygen_bond_angstrom": 1.902, "share_of_its_oxygens_on_Si": 0.2, "share_of_its_oxygens_on_Hf": 0.8}, "Zr": {"effective_coordination_number": 5.12, "oxygen_bond_angstrom": 2.066, "share_of_its_oxygens_on_Si": 0.3, "share_of_its_oxygens_on_Hf": 0.85}}, "Si_O_Si_bridges": 41, "oxygens_on_one_Si": 14, "O_O_bonds": 0}, "structure_from_the_learned_potentials": {"cell_angstrom": [10.5, 10.5, 29.0], "elements": "O O O Si O Si O Si O O O Si Si O Si O Si O O Si O O O Si Si O O O Si Si O Si O Si O Si O Si O Si O O Si O Si O O O O Si O O O O O O O O O O Si O Si O Si O O O O O Si O O O O O Hf O Hf Hf Hf Hf O O O O Hf O O Hf O O Hf O O Hf O O Hf O O O Hf O O O O Hf O Hf Hf O O O Hf O Hf O Hf O Hf O O Hf O O O O O O O O O O Hf Hf O Hf O Hf O O Hf O Zr O O O O Zr O Zr O O Zr O O O Ga O Ga O O O Zr O Zr", "tags": "00010110010111000001011011011100011010101001101101001010110000110101000111112111221121212222221222112111212122122211121211122221211211212212211211111111111111111111111", "positions_angstrom": [[5.747, 2.725, 7.604], [1.735, 3.892, 5.635], [0.318, 4.396, 7.781], [6.239, 3.087, 9.139], [6.294, 5.914, 7.464], [5.091, 3.886, 11.822], [2.135, 4.336, 9.856], [0.259, 4.372, 6.154], [9.318, 0.576, 5.373], [7.585, 6.32, 14.455], [5.131, 6.697, 5.368], [9.703, 8.729, 11.298], [0.724, 4.89, 9.253], [1.176, 2.718, 11.646], [8.843, 1.992, 6.033], [10.344, 5.91, 5.751], [7.461, 5.685, 8.566], [9.013, 8.357, 6.013], [1.593, 8.544, 7.737], [6.736, 7.991, 10.519], [6.5, 4.325, 5.413], [5.763, 8.864, 9.53], [9.928, 1.381, 9.971], [5.953, 2.95, 6.014], [1.483, 8.034, 9.278], [5.94, 7.939, 11.92], [3.918, 0.04, 8.6], [10.022, 2.35, 15.647], [8.848, 1.456, 16.36], [4.26, 8.958, 8.927], [9.634, 3.344, 5.544], [9.035, 6.769, 6.215], [1.346, 0.962, 8.406], [2.067, 4.082, 11.478], [2.494, 3.864, 16.135], [6.416, 5.857, 5.834], [0.404, 8.834, 10.205], [2.049, 9.017, 6.255], [6.399, 1.665, 9.939], [10.226, 0.905, 8.436], [7.068, 6.515, 9.893], [4.352, 7.884, 7.706], [3.193, 3.701, 6.363], [0.919, 6.508, 9.29], [6.045, 5.77, 14.187], [0.735, 9.336, 5.397], [3.009, 8.344, 9.826], [5.824, 4.967, 12.807], [9.304, 1.963, 7.602], [5.821, 1.095, 11.384], [8.743, 6.346, 7.788], [9.842, 10.011, 7.71], [5.062, 1.904, 15.585], [4.4, 3.028, 5.45], [8.224, 8.678, 10.631], [3.531, 5.275, 6.844], [5.342, 3.99, 10.206], [0.338, 8.416, 14.497], [7.236, 1.981, 5.698], [2.794, 10.474, 6.362], [9.833, 9.723, 6.11], [7.792, 6.409, 5.26], [10.183, 2.677, 10.958], [9.138, 2.467, 12.177], [3.943, 6.858, 6.47], [10.087, 4.14, 10.192], [7.516, 4.09, 8.883], [8.107, 2.122, 17.714], [2.828, 7.73, 5.657], [3.059, 2.506, 7.485], [2.815, 0.906, 7.715], [4.601, 0.063, 11.363], [0.543, 8.325, 18.094], [9.233, 10.442, 16.765], [5.552, 2.423, 12.299], [2.376, 8.028, 19.983], [0.496, 5.535, 23.31], [9.507, 0.242, 19.412], [0.844, 7.437, 16.209], [7.523, 6.107, 16.664], [2.247, 8.199, 22.205], [7.495, 5.536, 23.31], [5.494, 9.492, 16.485], [3.753, 2.552, 18.004], [7.497, 6.788, 21.726], [7.149, 10.018, 18.846], [9.246, 8.199, 22.208], [4.014, 7.779, 17.758], [7.494, 4.064, 21.922], [5.743, 2.948, 22.212], [0.495, 9.314, 21.922], [9.244, 4.388, 23.737], [7.497, 0.283, 23.316], [7.494, 1.537, 21.734], [0.267, 5.769, 14.781], [0.496, 0.282, 23.316], [5.75, 9.636, 23.737], [2.246, 4.386, 23.74], [1.42, 7.016, 13.251], [1.94, 0.46, 19.133], [7.498, 9.317, 21.919], [5.485, 7.895, 20.009], [4.452, 3.561, 16.413], [9.389, 8.075, 19.999], [5.74, 1.58, 23.688], [5.922, 4.862, 15.593], [2.244, 6.828, 23.678], [0.412, 1.639, 19.612], [5.745, 6.831, 23.68], [3.994, 5.535, 23.308], [7.621, 1.237, 19.626], [3.992, 4.062, 21.92], [9.244, 9.634, 23.74], [9.247, 1.578, 23.688], [0.483, 6.808, 19.618], [7.049, 5.005, 18.242], [5.99, 0.214, 15.056], [2.243, 1.576, 23.691], [3.968, 8.283, 15.519], [5.743, 4.39, 23.734], [2.526, 9.246, 18.346], [4.334, 10.165, 18.86], [9.914, 7.452, 12.322], [2.243, 2.945, 22.215], [0.495, 6.787, 21.725], [3.996, 6.788, 21.724], [2.248, 9.633, 23.735], [9.194, 7.526, 16.314], [9.248, 6.829, 23.682], [4.128, 5.048, 18.143], [2.256, 2.77, 20.109], [0.495, 1.535, 21.733], [0.408, 3.103, 18.145], [9.723, 5.358, 19.626], [9.244, 2.948, 22.214], [3.93, 1.446, 19.608], [3.992, 1.536, 21.733], [5.748, 8.199, 22.206], [9.1, 2.69, 20.125], [3.998, 0.283, 23.315], [4.0, 9.315, 21.921], [7.201, 7.776, 17.729], [8.9, 9.0, 18.213], [0.496, 4.062, 21.923], [8.641, 0.853, 13.206], [7.734, 9.499, 14.353], [2.859, 8.108, 12.585], [2.212, 5.539, 19.889], [1.064, 5.727, 17.483], [0.415, 4.19, 15.936], [5.1, 7.005, 14.518], [2.272, 4.157, 18.46], [2.265, 9.129, 16.37], [1.428, 5.345, 12.224], [8.9, 7.963, 14.219], [4.564, 9.681, 14.092], [2.491, 6.928, 15.07], [6.987, 0.437, 12.317], [4.438, 8.978, 12.313], [3.525, 3.944, 12.12], [5.727, 8.868, 18.37], [9.079, 4.795, 16.7], [7.769, 1.414, 15.097], [9.75, 9.98, 12.348], [8.744, 4.092, 18.582], [5.813, 2.179, 19.945], [4.021, 6.592, 19.518]]}, "structure_after_r2SCAN": {"cell_angstrom": [10.5, 10.5, 29.0], "elements": "O O O Si O Si O Si O O O Si Si O Si O Si O O Si O O O Si Si O O O Si Si O Si O Si O Si O Si O Si O O Si O Si O O O O Si O O O O O O O O O O Si O Si O Si O O O O O Si O O O O O Hf O Hf Hf Hf Hf O O O O Hf O O Hf O O Hf O O Hf O O Hf O O O Hf O O O O Hf O Hf Hf O O O Hf O Hf O Hf O Hf O O Hf O O O O O O O O O O Hf Hf O Hf O Hf O O Hf O Zr O O O O Zr O Zr O O Zr O O O Ga O Ga O O O Zr O Zr", "tags": "00010110010111000001011011011100011010101001101101001010110000110101000111112111221121212222221222112111212122122211121211122221211211212212211211111111111111111111111", "positions_angstrom": [[5.747, 2.725, 7.604], [1.735, 3.892, 5.635], [0.318, 4.396, 7.781], [6.261, 3.068, 9.115], [6.294, 5.914, 7.464], [5.124, 3.838, 11.755], [2.181, 4.263, 9.786], [0.259, 4.372, 6.154], [9.318, 0.576, 5.373], [7.735, 6.191, 14.328], [5.131, 6.697, 5.368], [9.749, 8.683, 11.249], [0.766, 4.867, 9.241], [1.223, 2.655, 11.588], [8.843, 1.992, 6.033], [10.344, 5.91, 5.751], [7.461, 5.685, 8.566], [9.013, 8.357, 6.013], [1.593, 8.544, 7.737], [6.778, 8.003, 10.474], [6.5, 4.325, 5.413], [5.813, 8.871, 9.474], [9.92, 1.369, 9.97], [5.953, 2.95, 6.014], [1.535, 8.013, 9.263], [5.983, 7.951, 11.866], [3.918, 0.04, 8.6], [10.173, 2.151, 15.522], [9.015, 1.253, 16.25], [4.29, 8.967, 8.909], [9.634, 3.344, 5.544], [9.035, 6.769, 6.215], [1.346, 0.962, 8.406], [2.126, 4.005, 11.403], [2.648, 3.678, 15.996], [6.416, 5.857, 5.834], [0.442, 8.811, 10.164], [2.049, 9.017, 6.255], [6.473, 1.648, 9.9], [10.226, 0.905, 8.436], [7.087, 6.51, 9.894], [4.352, 7.884, 7.706], [3.193, 3.701, 6.363], [0.995, 6.48, 9.284], [6.187, 5.676, 14.08], [0.735, 9.336, 5.397], [3.053, 8.34, 9.813], [5.883, 4.942, 12.682], [9.304, 1.963, 7.602], [5.903, 1.073, 11.341], [8.743, 6.346, 7.788], [9.842, 10.011, 7.71], [5.227, 1.771, 15.464], [4.4, 3.028, 5.45], [8.269, 8.68, 10.584], [3.531, 5.275, 6.844], [5.311, 3.941, 10.139], [0.46, 8.266, 14.427], [7.236, 1.981, 5.698], [2.794, 10.474, 6.362], [9.833, 9.723, 6.11], [7.792, 6.409, 5.26], [10.212, 2.665, 10.94], [9.189, 2.466, 12.177], [3.943, 6.858, 6.47], [10.127, 4.132, 10.19], [7.516, 4.09, 8.883], [8.29, 1.912, 17.603], [2.828, 7.73, 5.657], [3.059, 2.506, 7.485], [2.815, 0.906, 7.715], [4.662, 0.066, 11.313], [0.721, 8.107, 17.991], [9.392, 10.231, 16.624], [5.646, 2.404, 12.244], [2.564, 7.779, 19.848], [0.697, 5.247, 23.16], [9.697, 0.004, 19.259], [0.996, 7.241, 16.106], [7.682, 5.896, 16.535], [2.448, 7.911, 22.056], [7.696, 5.248, 23.16], [5.632, 9.368, 16.383], [3.949, 2.382, 17.871], [7.698, 6.5, 21.577], [7.327, 9.784, 18.73], [9.446, 7.911, 22.058], [4.186, 7.589, 17.612], [7.695, 3.776, 21.772], [5.943, 2.66, 22.062], [0.696, 9.026, 21.773], [9.445, 4.1, 23.588], [7.698, -0.005, 23.166], [7.694, 1.249, 21.585], [0.43, 5.601, 14.683], [0.696, -0.006, 23.167], [5.951, 9.348, 23.588], [2.446, 4.097, 23.59], [1.524, 6.936, 13.158], [2.132, 0.256, 18.975], [7.699, 9.028, 21.769], [5.685, 7.638, 19.86], [4.6, 3.42, 16.274], [9.56, 7.802, 19.846], [5.941, 1.292, 23.539], [6.086, 4.724, 15.456], [2.444, 6.54, 23.528], [0.596, 1.41, 19.458], [5.946, 6.542, 23.53], [4.195, 5.247, 23.158], [7.807, 0.997, 19.494], [4.193, 3.774, 21.77], [9.444, 9.346, 23.591], [9.448, 1.29, 23.539], [0.677, 6.559, 19.467], [7.212, 4.811, 18.118], [6.118, 0.066, 14.946], [2.444, 1.287, 23.541], [4.091, 8.164, 15.417], [5.944, 4.102, 23.584], [2.696, 9.032, 18.242], [4.512, 9.944, 18.77], [9.958, 7.387, 12.242], [2.444, 2.657, 22.065], [0.696, 6.499, 21.575], [4.196, 6.5, 21.575], [2.449, 9.345, 23.586], [9.353, 7.337, 16.229], [9.449, 6.54, 23.532], [4.294, 4.863, 17.96], [2.44, 2.531, 19.962], [0.696, 1.247, 21.583], [0.597, 2.875, 17.997], [9.946, 5.088, 19.49], [9.444, 2.659, 22.064], [4.121, 1.241, 19.455], [4.193, 1.248, 21.583], [5.949, 7.911, 22.056], [9.294, 2.448, 19.981], [4.198, -0.006, 23.166], [4.201, 9.027, 21.772], [7.334, 7.579, 17.56], [9.068, 8.771, 18.084], [0.696, 3.774, 21.773], [8.743, 0.802, 13.142], [7.837, 9.382, 14.246], [2.926, 8.066, 12.502], [2.414, 5.288, 19.749], [1.228, 5.519, 17.366], [0.577, 4.003, 15.811], [5.262, 6.905, 14.46], [2.44, 3.922, 18.324], [2.398, 8.958, 16.279], [1.494, 5.296, 12.094], [9.014, 7.863, 14.154], [4.642, 9.592, 14.018], [2.635, 6.794, 14.93], [7.061, 0.401, 12.274], [4.478, 8.972, 12.23], [3.562, 3.84, 12.091], [5.892, 8.659, 18.244], [9.246, 4.601, 16.591], [7.892, 1.274, 15.032], [9.856, 9.924, 12.302], [8.891, 3.875, 18.465], [6.007, 1.956, 19.808], [4.212, 6.361, 19.369]]}, "run_times": ["melt and quench of 2 cells with the learned potential PET-MAD, 64 runs (167 atoms): 3,161 to 8,061 s each on 4 vCPUs (AMD EPYC).", "r²SCAN relaxation, 128 runs (167 atoms): 102 to 1,540 s each on 16 vCPUs (AMD EPYC, Intel Xeon).", "HSE06 single point, 4 runs (167 atoms): 429 to 644 s each on 16 vCPUs (AMD EPYC)."]}